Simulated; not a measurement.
{"formula": "MgV2O6", "space_group": "C2/m", "property": "point defect", "of": {"defect": "V on Mg's site"}, "method": {"name": "HSE06 supercell at one k-point, with the atoms held where r²SCAN left them after a search in PBEsol, and corrected for its size", "program": "VASP 6.6.1, with our DFT code for the band gap and the permittivities, and pydefect 0.10.1 for the correction", "known_error": "This sort of defect wasn't checked systematically, but donors' levels deeper than 0.1 eV were 0.3 eV from measured ones on average, and anion vacancies' 0.5 eV."}, "notes": ["Charges from +3 to −1 were calculated, in a supercell of 72 atoms whose images lie 9.7 Å apart. There, at one mean-value k-point, away from Γ, VASP relaxed 23 defect structures with PBEsol, and then, with r²SCAN, the best at each charge that the defect held. A relaxation stops, often at its first step in the second functional, once it is predicted to gain under 4 meV more in the first or 8 meV in the second, and that gain is counted. One that runs out of steps may have up to 50 meV left. The size correction (after Kumagai and Oba) uses a static permittivity of 8.1 to 19.4 by axis.", "Where V has a partly filled d or f shell, its levels are less sure, since its structures and spins are r²SCAN's, and a hybrid too can misplace such a shell.", "Only the nearest neighbours are listed, so longer bonds may be left out.", "In such a compound of V, HSE06's gap may be too wide as well as too narrow, and the levels' depths err with it.", "The remaining notes are on the crystal's structure and ground state.", "A real form can lie above another if it is made at high pressure or temperature. DFT can also misrank two forms, as r²SCAN puts rutile above anatase, and hcp Co above bcc.", "In our tests on thirteen oxides of pentavalent V, the gap in r²SCAN was from 13% narrower than the measured one to 30% wider, and more often wider."], "caution": "Some of these results are doubtful; see the notes after them.", "values": {"host_band_gap_eV": 4.16, "stable_charges": null, "transition_levels": [{"charges": "+3/+2", "above_valence_band_eV": null, "below_conduction_band_eV": null}, {"charges": "+2/+1", "above_valence_band_eV": null, "below_conduction_band_eV": null}, {"charges": "+1/0", "above_valence_band_eV": 3.21, "below_conduction_band_eV": 0.95}]}, "structure": {"cell": {"a": 9.327, "b": 3.439, "c": 6.784, "beta": 111.58}, "sites": [["Mg", "2a", 0, 0, 0], ["V", "4i", 0.1952, 0, 0.6596], ["O", "4i", 0.0416, 0, 0.7267], ["O", "4i", 0.3085, 0, 0.4364], ["O", "4i", 0.3488, 0, 0.8853]], "relaxed_in": "r²SCAN", "starting_structure": "a measured one from the Crystallography Open Database"}, "ground_state": {"method": "r²SCAN", "program": "our DFT code", "energy_above_hull_meV_per_atom": 13, "magnetic_order": "none"}, "notes_on_the_results": {"notes": ["VASP then ran HSE06 on four of the defect's structures and on the perfect cell, with the atoms held. Those are the states that were stable in r²SCAN or might become so, and the hybrid hasn't tested any other charge. The valence-band top is the perfect cell's highest level, moved by r²SCAN's step from its k-point to the true top, and the gap of 4.2 eV is HSE06's by our DFT code.", "The study in r²SCAN has these doubts. A separate search, for the crystal's doping limits, found this defect lower, with a formation energy at the valence-band top of −5.99 eV at a charge of +3. So which charges are stable isn't settled, nor is any level or energy that this undercuts. The hybrid ran only on its structures, so a level beside a charge of +3 and +2 isn't settled here either.", "As the Fermi level rises through the gap, the defect's charge seems to go from +3 to +2, then +1, then 0. (+3/+2) isn't settled, and came out 0.52 eV above the valence-band top and 3.64 eV below the conduction-band bottom. (+2/+1) isn't settled, and came out 1.81 eV above the valence-band top and 2.34 eV below the conduction-band bottom. (+1/0) lies 3.21 eV above the valence-band top and 0.95 eV below the conduction-band bottom. No negative state was found to be stable in the gap.", "Counting from the valence-band top, the study from r²SCAN's energies, in the same gap, has (+3/+2) at 1.15 eV; (+2/+1) at 2.02 eV; (+1/0) at 3.00 eV. Not all of that study's levels are settled.", "At a charge of +3, it has 6 O at 1.85 to 1.97 Å, where Mg had 6 O at 2.03 to 2.18 Å. At a charge of +2, with one unpaired electron and 81% of the atoms' spin on one V, it has 6 O at 1.85 to 2.01 Å, where Mg had 6 O at 2.03 to 2.18 Å. At a charge of +1, with two unpaired electrons and 72% of the atoms' spin on one V, it has 6 O at 1.91 to 2.04 Å, where Mg had 6 O at 2.03 to 2.18 Å. At a charge of 0, with three unpaired electrons and 57% of the atoms' spin on one V, it has 6 O at 1.95 to 2.09 Å, where Mg had 6 O at 2.03 to 2.18 Å.", "At a charge of +3, HSE06 leaves a force of 0.8 eV/Å, net of any in the perfect cell, on an atom, so that state might gain up to some tenths of an eV by relaxing.", "The remaining notes are on the crystal's structure and ground state.", "The crystal lies 13 meV per atom above another structure of this formula, one built by analogy with a form of NiV₂O₆, in space group C2/c."]}, "run_times": {"this_property": ["Our DFT code, r²SCAN single point (9 atoms, 108 k-points): 7 s on 4 vCPUs (AMD EPYC).", "Our DFT code, HSE06 single point with band energies (9 atoms, 108 k-points, bands at 6 k-points): 45 s on 16 vCPUs (AMD EPYC).", "Our DFT code, r²SCAN single point with band energies (9 atoms, 240 k-points, bands at 4 k-points): 8 s on 4 vCPUs (AMD EPYC).", "Our DFT code, r²SCAN DFPT Γ-point phonons, permittivity and Born charges with their ground state (9 atoms, 108 k-points, 108-point k-mesh for the density and further k-points of its own for the field's response): 13 s on 16 vCPUs (AMD EPYC).", "pydefect, finite-size charge corrections, 26 runs: 2 to 4 s each on 4 vCPUs, summing to 57 s.", "Its runs, timed or not, include those on the perfect crystal, and the semilocal search for the defect's structures."]}}